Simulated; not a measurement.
{"formula": "Ba3CuZn3", "space_group": "C2/m", "property": "plasma frequency and Fermi velocity", "method": {"name": "r²SCAN", "program": "The DFT code and BoltzTraP2 26.3.1", "known_error": "In our tests on 28 metals, its plasma frequencies missed the measured ones by 13% in the median and were mostly too high, most of all in the magnets Fe and FeSn, at 1.7 and 2.6 times the measured."}, "notes": ["BoltzTraP2 interpolated the bands from 2881 irreducible k-points. The sums over the Fermi surface are at 300 K, without spin–orbit coupling. The plasma frequency is Drude's, unscreened. All electrons are taken to have one mean free path λ, which isn't calculated. Correlations that make electrons heavier are left out."], "values": {"plasma_frequency_eV": 2.19, "rms_fermi_velocity_1e5_m_per_s": 2.96, "resistivity_times_mean_free_path_1e-16_ohm_m2": 32.9, "lowest_plasma_frequency_eV": 1.83, "highest_plasma_frequency_eV": 2.46, "resistivity_times_mean_free_path_along_best_axis_1e-16_ohm_m2": 27.3, "resistivity_times_mean_free_path_along_worst_axis_1e-16_ohm_m2": 44.1}, "structure": {"cell": {"a": 12.165, "b": 4.549, "c": 16.658, "beta": 110.89}, "sites": [["Ba", "4i", 0.024, 0, 0.3973], ["Ba", "4i", 0.1007, 0, 0.9173], ["Ba", "4i", 0.2517, 0, 0.2407], ["Cu", "4i", 0.2686, 0, 0.603], ["Zn", "4i", 0.3086, 0, 0.4587], ["Zn", "4i", 0.4039, 0, 0.9205], ["Zn", "4i", 0.44, 0, 0.7517]], "relaxed_in": "r²SCAN", "starting_structure": "a calculated one from the Alexandria database"}, "ground_state": {"method": "r²SCAN", "program": "dft", "energy_above_hull_meV_per_atom": 47, "magnetic_order": "none"}, "notes_on_the_results": {"notes": ["The plasma frequency is 2.46 eV along b, 2.23 at 14° from the normal to the ab plane and 1.83 at 14° from a, with a root mean square of 2.19. On their own k-mesh, these sums have 0.64 states per eV and atom at the Fermi level.", "The resistivity times λ is 27.3 × 10⁻¹⁶ Ω m² along b, 31.5 at 15° from the normal to the ab plane and 44.1 at 15° from a, with a harmonic mean of 32.9."]}, "run_times": {"this_property": ["r²SCAN single point with band energies, 11 runs (14 atoms, 120 k-points): from 16 s (bands at 58 k-points) to 2.0 min (bands at 1,009 k-points) on 16 vCPUs (AMD EPYC), summing to 9.6 min.", "BoltzTraP2, band interpolation and Boltzmann transport, 5 runs (14 atoms, 11 bands): from 7 s (58 irreducible k-points) to 87 s (2,881 irreducible k-points) on 4 vCPUs (AMD EPYC), summing to 1.9 min.", "Together these used 2.7 vCPU-hours."]}}